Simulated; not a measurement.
{"material": "HfSSe on Mo₀.₂₅W₀.₇₅Se₂", "family": "stacked monolayers of transition-metal dichalcogenides", "design": {"first": "Mo0.25W0.75Se2", "second": "HfSSe"}, "what": "The band offsets of one monolayer on another. The barrier for an electron is the second sheet's conduction edge less the first's, and for a hole the first's valence edge less the second's. Where a sheet's two faces are of different elements, the one named last faces the other sheet. A polar sheet's free structure may be given either way up. No sheet's stability was tested. Structures are Cartesian, in Å.", "method": "Each free sheet is relaxed in r²SCAN+rVV10 within its structure type, after a rough relaxation in PBEsol. Its band edges against the vacuum are HSE06's, with r²SCAN's shift by spin–orbit coupling. A slightly strained common cell, relaxed in r²SCAN+rVV10, adds the dipole that joining makes. It stands for a twisted or incommensurate stack, on which the spacing and binding depend. The sheets' mixing of states and screening of each other are left out, as are excitons, and an alloy is one ordered cell. All is in VASP, without spin polarisation.", "check_against_measurements": {"summary": "Five measured barriers for electrons, all between dichalcogenides of Mo, W or Pt, were missed by 0.07 eV on average, and the difference between two that share a sheet by 0.13 eV, against 0.29 for predicting no change. Three are differences of excitons' energies that neglect their binding, so are probably too small (Baranowski 2017, Catanzaro 2023, Zhao 2024), one is converted from a valence offset (Li 2021, with Goryca 2019's gaps), and the only one from tunnelling spectra was missed by 0.26 eV (Zhang 2025). No polar sheet, no sheet of Zr, Hf or Pd, and no gap or binding energy was checked.", "properties": {"barrier for electrons": {"bar": "missed, with only five measured junctions and four independent changes, where it asks for six of each (their error in a change was 0.13 eV, against 0.29 for predicting none)", "least_change_taken_as_resolved": "0.3 eV"}}, "failed": {"barrier for holes": "an error in a change of 1.12 eV, against a bar of 0.35 and 1.07 for predicting no change, mostly through three doubtful measurements among nine"}}, "first": {"name": "Mo0.25W0.75Se2", "formula": "MoW3Se8", "structure_type": "trigonal prisms, with the metals ordered in a 2×2 cell", "edges_against_the_facing_vacuum_eV": {"r2SCAN": {"valence": -5.37, "conduction": -3.743}, "HSE06": {"valence": -5.562, "conduction": -3.591}, "HSE06_with_spin_orbit_shift": {"valence": -5.36, "conduction": -3.618}}, "edges_in_this_cell's_zone": ["K", "K"], "gap_eV": 1.741, "least_direct_gap_eV": 1.741, "vacuum_rise_from_far_to_facing_side_eV": -0.0, "before_relaxing": {"symbols": ["Se", "Mo", "Se", "Se", "W", "Se", "Se", "W", "Se", "Se", "W", "Se"], "cell": [[6.7072, 0.0, 0.0], [-3.3536, 5.808606, 0.0], [0.0, 0.0, 17.349461]], "positions": [[-0.0, 1.936202, 7.0], [0.0, 0.0, 8.674731], [-0.0, 1.936202, 10.349461], [-1.6768, 4.840505, 7.0], [-1.6768, 2.904303, 8.674731], [-1.6768, 4.840505, 10.349461], [3.3536, 1.936202, 7.0], [3.3536, 0.0, 8.674731], [3.3536, 1.936202, 10.349461], [1.6768, 4.840505, 7.0], [1.6768, 2.904303, 8.674731], [1.6768, 4.840505, 10.349461]]}, "relaxed": {"symbols": ["Se", "Mo", "Se", "Se", "W", "Se", "Se", "W", "Se", "Se", "W", "Se"], "cell": [[6.612208, 0.0, 0.0], [-3.306104, 5.72634, 0.0], [0.0, 0.0, 17.330514]], "positions": [[-0.0, 1.909514, 7.0], [-0.0, 0.0, 8.665257], [-0.0, 1.909514, 10.330514], [-1.652416, 4.771583, 7.0], [-1.647469, 2.866394, 8.665257], [-1.652416, 4.771583, 10.330514], [3.306104, 1.90878, 7.003111], [-0.0, 5.719893, 8.665257], [3.306104, 1.90878, 10.327403], [1.652416, 4.771583, 7.0], [1.647469, 2.866394, 8.665257], [1.652416, 4.771583, 10.330514]]}}, "second": {"name": "HfSSe", "formula": "HfSeS", "structure_type": "octahedra, like CdI₂", "edges_against_the_facing_vacuum_eV": {"r2SCAN": {"valence": -6.143, "conduction": -4.984}, "HSE06": {"valence": -6.394, "conduction": -4.838}, "HSE06_with_spin_orbit_shift": {"valence": -6.246, "conduction": -4.835}}, "edges_in_this_cell's_zone": ["Γ", "M"], "gap_eV": 1.411, "least_direct_gap_eV": 2.289, "vacuum_rise_from_far_to_facing_side_eV": 0.069, "before_relaxing": {"symbols": ["S", "Hf", "Se"], "cell": [[3.6465, 0.0, 0.0], [-1.82325, 3.157962, 0.0], [0.0, 0.0, 17.129279]], "positions": [[-0.0, 2.105308, 7.0], [0.0, 0.0, 8.438812], [1.82325, 1.052654, 10.129279]]}, "relaxed": {"symbols": ["S", "Hf", "Se"], "cell": [[3.689182, 0.0, 0.0], [-1.844591, 3.194925, 0.0], [0.0, 0.0, 16.992775]], "positions": [[-0.0, 2.12995, 7.0], [-0.0, 0.0, 8.385896], [1.844591, 1.064975, 9.992775]]}}, "alignment": "type II, with electrons in HfSSe and holes in Mo₀.₂₅W₀.₇₅Se₂, 0.59 eV apart", "barriers_from_first_into_second_eV": {"electron": -1.151, "hole": 0.821}, "stack": {"principal_strains": [[0.0029, 0.0029], [-0.0029, -0.0029]], "spacing_A": 3.541, "rigid_binding_meV_per_A2": 15.67, "rise_of_second_sheet_by_the_dipole_eV": 0.066, "before_relaxing": {"symbols": ["Se", "Mo", "Se", "Se", "W", "Se", "Se", "W", "Se", "Se", "W", "Se", "Se", "Mo", "Se", "Se", "W", "Se", "Se", "W", "Se", "Se", "W", "Se", "Se", "Mo", "Se", "Se", "W", "Se", "Se", "W", "Se", "Se", "W", "Se", "Se", "Mo", "Se", "Se", "W", "Se", "Se", "W", "Se", "Se", "W", "Se", "S", "Hf", "Se", "S", "Hf", "Se", "S", "Hf", "Se", "S", "Hf", "Se", "S", "Hf", "Se", "S", "Hf", "Se", "S", "Hf", "Se", "S", "Hf", "Se", "S", "Hf", "Se", "S", "Hf", "Se", "S", "Hf", "Se", "S", "Hf", "Se", "S", "Hf", "Se"], "cell": [[13.263031, 0.0, 0.0], [-6.631516, 11.486122, 0.0], [0.0, 0.0, 23.599289]], "positions": [[-0.0, 1.91509, 7.0], [0.0, 0.0, 8.665257], [-0.0, 1.91509, 10.330514], [-1.657241, 4.785516, 7.0], [-1.65228, 2.874764, 8.665257], [-1.657241, 4.785516, 10.330514], [3.315758, 1.914354, 7.003111], [-0.0, 5.736595, 8.665257], [3.315758, 1.914354, 10.327403], [1.657241, 4.785516, 7.0], [1.65228, 2.874764, 8.665257], [1.657241, 4.785516, 10.330514], [-3.315758, 7.65815, 7.0], [-3.315758, 5.743061, 8.665257], [-3.315758, 7.65815, 10.330514], [-4.972999, 10.528577, 7.0], [-4.968038, 8.617825, 8.665257], [-4.972999, 10.528577, 10.330514], [-0.0, 7.657414, 7.003111], [-3.315758, 11.479656, 8.665257], [-0.0, 7.657414, 10.327403], [-1.658517, 10.528577, 7.0], [-1.663478, 8.617825, 8.665257], [-1.658517, 10.528577, 10.330514], [6.631516, 1.91509, 7.0], [6.631516, 0.0, 8.665257], [6.631516, 1.91509, 10.330514], [4.974275, 4.785516, 7.0], [4.979236, 2.874764, 8.665257], [4.974275, 4.785516, 10.330514], [9.947274, 1.914354, 7.003111], [6.631516, 5.736595, 8.665257], [9.947274, 1.914354, 10.327403], [8.288757, 4.785516, 7.0], [8.283795, 2.874764, 8.665257], [8.288757, 4.785516, 10.330514], [3.315758, 7.65815, 7.0], [3.315758, 5.743061, 8.665257], [3.315758, 7.65815, 10.330514], [1.658517, 10.528577, 7.0], [1.663478, 8.617825, 8.665257], [1.658517, 10.528577, 10.330514], [6.631516, 7.657414, 7.003111], [3.315758, 11.479656, 8.665257], [6.631516, 7.657414, 10.327403], [4.972999, 10.528577, 7.0], [4.968037, 8.617825, 8.665257], [4.972999, 10.528577, 10.330514], [7.451632, 6.060319, 16.599289], [7.961749, 8.12193, 15.213393], [5.921282, 7.532898, 13.606514], [8.471865, 2.526127, 16.599289], [8.981982, 4.587739, 15.213393], [6.941516, 3.998707, 13.606514], [2.860583, 10.478058, 16.599289], [10.002215, 1.053548, 15.213393], [7.961749, 0.464516, 13.606514], [3.880816, 6.943867, 16.599289], [4.390933, 9.005478, 15.213393], [2.350466, 8.416446, 13.606514], [4.901049, 3.409675, 16.599289], [5.411166, 5.471287, 15.213393], [3.370699, 4.882255, 13.606514], [-0.710233, 11.361606, 16.599289], [6.431399, 1.937096, 15.213393], [4.390933, 1.348064, 13.606514], [0.31, 7.827414, 16.599289], [0.820116, 9.889026, 15.213393], [-1.22035, 9.299994, 13.606514], [1.330233, 4.293223, 16.599289], [1.84035, 6.354835, 15.213393], [-0.200117, 5.765803, 13.606514], [2.350466, 0.759032, 16.599289], [2.860583, 2.820643, 15.213393], [0.820117, 2.231612, 13.606514], [-3.260816, 8.710962, 16.599289], [-2.7507, 10.772574, 15.213393], [-4.791166, 10.183542, 13.606514], [-2.240583, 5.176771, 16.599289], [-1.730467, 7.238382, 15.213393], [9.492099, 6.649351, 13.606514], [12.042682, 1.64258, 16.599289], [-0.710233, 3.704191, 15.213393], [10.512332, 3.115159, 13.606514], [6.431399, 9.59451, 16.599289], [0.31, 0.17, 15.213393], [4.901049, 11.06709, 13.606514]]}, "relaxed": {"symbols": ["Se", "Mo", "Se", "Se", "W", "Se", "Se", "W", "Se", "Se", "W", "Se", "Se", "Mo", "Se", "Se", "W", "Se", "Se", "W", "Se", "Se", "W", "Se", "Se", "Mo", "Se", "Se", "W", "Se", "Se", "W", "Se", "Se", "W", "Se", "Se", "Mo", "Se", "Se", "W", "Se", "Se", "W", "Se", "Se", "W", "Se", "S", "Hf", "Se", "S", "Hf", "Se", "S", "Hf", "Se", "S", "Hf", "Se", "S", "Hf", "Se", "S", "Hf", "Se", "S", "Hf", "Se", "S", "Hf", "Se", "S", "Hf", "Se", "S", "Hf", "Se", "S", "Hf", "Se", "S", "Hf", "Se", "S", "Hf", "Se"], "cell": [[13.263031, 0.0, 0.0], [-6.631516, 11.486122, 0.0], [0.0, 0.0, 23.867941]], "positions": [[-0.000211, 1.915012, 7.000505], [-0.000718, 6.9e-05, 8.660068], [-0.003397, 1.91438, 10.323049], [-1.657454, 4.785661, 7.001166], [-1.653517, 2.874965, 8.663412], [-1.657952, 4.785947, 10.328848], [3.315695, 1.914482, 7.002992], [-0.000414, 5.736602, 8.664926], [3.313126, 1.915558, 10.321928], [1.657276, 4.785593, 7.001214], [1.651086, 2.875106, 8.663286], [1.655587, 4.784966, 10.329037], [-3.315623, 7.658096, 7.000746], [-3.315597, 5.743568, 8.663452], [-3.314201, 7.661508, 10.325132], [-4.97313, 10.528776, 7.0], [-4.967132, 8.618367, 8.661249], [-4.973819, 10.530469, 10.31909], [4.2e-05, 7.657439, 7.003532], [-3.315579, 11.480632, 8.662322], [0.000679, 7.65772, 10.325962], [-1.658328, 10.528802, 7.000828], [-1.66292, 8.618887, 8.663728], [-1.659155, 10.530556, 10.326352], [6.631499, 1.914999, 7.001075], [6.631755, 0.000338, 8.663727], [6.631086, 1.915334, 10.328702], [4.974188, 4.785502, 7.001003], [4.979417, 2.874917, 8.664682], [4.975333, 4.785449, 10.32789], [9.947096, 1.914335, 7.003063], [6.632206, 5.735832, 8.663466], [9.946448, 1.912388, 10.322642], [8.288905, 4.785572, 7.000983], [8.283312, 2.874865, 8.664839], [8.29021, 4.786456, 10.327703], [3.315765, 7.657836, 7.000844], [3.315937, 5.742211, 8.663607], [3.3177, 7.656018, 10.326241], [1.658346, 10.52859, 7.000979], [1.664237, 8.617345, 8.664327], [1.659425, 10.526286, 10.327375], [6.631629, 7.657324, 7.002484], [3.315243, 11.47871, 8.662811], [6.634347, 7.657938, 10.317942], [4.97303, 10.528548, 7.000132], [4.968397, 8.616687, 8.661683], [4.973212, 10.525645, 10.320072], [7.450869, 6.059506, 16.867898], [7.961728, 8.122144, 15.476408], [5.918212, 7.532662, 13.869475], [8.472454, 2.526303, 16.867026], [8.981915, 4.588016, 15.477174], [6.940255, 3.998021, 13.86344], [2.860203, 10.477782, 16.867714], [10.002398, 1.053563, 15.476933], [7.961389, 0.465471, 13.864081], [3.880376, 6.944176, 16.867338], [4.391028, 9.005547, 15.476378], [2.348206, 8.417983, 13.864564], [4.901781, 3.409745, 16.867941], [5.410949, 5.471216, 15.477149], [3.370793, 4.882988, 13.863261], [-0.711071, 11.361455, 16.867545], [6.431379, 1.936992, 15.477749], [4.392936, 1.347438, 13.865357], [0.309817, 7.826471, 16.867815], [0.820203, 9.888944, 15.476876], [-1.219815, 9.297957, 13.864079], [1.331037, 4.293587, 16.867784], [1.840334, 6.354783, 15.476424], [-0.199399, 5.766169, 13.862264], [2.350914, 0.758246, 16.867707], [2.860468, 2.820389, 15.47685], [0.823466, 2.233415, 13.867678], [-3.25979, 8.710911, 16.867818], [-2.750751, 10.772519, 15.476519], [-4.789997, 10.181439, 13.871673], [-2.240038, 5.175497, 16.867561], [-1.730495, 7.238562, 15.476409], [-3.771668, 6.646712, 13.865868], [12.042275, 1.643541, 16.867901], [-0.710245, 3.704186, 15.476479], [10.512954, 3.116422, 13.864756], [6.430993, 9.595373, 16.867812], [0.309942, 0.169972, 15.47608], [4.900945, 11.069677, 13.871059]]}}, "run_times": ["r²SCAN+rVV10 relaxation of a free sheet in VASP, on 5×5 k-points (12 atoms): 1,247 s on 16 vCPUs (Intel Xeon).", "r²SCAN and HSE06 bands of a free sheet in VASP, on 6×6 k-points (12 atoms): 261 s on 60 vCPUs (Intel Xeon).", "r²SCAN bands of a free sheet with spin–orbit coupling in VASP, on 6×6 k-points (12 atoms): 199 s on 60 vCPUs (Intel Xeon).", "r²SCAN+rVV10 relaxation of a free sheet in VASP, on 9×9 k-points (3 atoms): 1,118 s on 16 vCPUs (AMD EPYC).", "r²SCAN and HSE06 bands of a free sheet in VASP, on 12×12 k-points (3 atoms): 145 s on 16 vCPUs (Intel Xeon).", "r²SCAN bands of a free sheet with spin–orbit coupling in VASP, on 24×24 k-points (3 atoms): 318 s on 16 vCPUs (Intel Xeon).", "r²SCAN+rVV10 search for the stack's spacing in VASP, on 2×2 k-points (87 atoms): 2,639 s on 60 vCPUs (AMD EPYC).", "r²SCAN+rVV10 relaxation of the stack in VASP, on 2×2 k-points (87 atoms): 1,306 s on 60 vCPUs (AMD EPYC).", "r²SCAN+rVV10 energy and dipole of the stack in VASP, on 2×2 k-points (87 atoms): 869 s on 60 vCPUs (AMD EPYC).", "r²SCAN+rVV10 energy and dipole of the stack's lower sheet in VASP, on 2×2 k-points (48 atoms): 655 s on 60 vCPUs (AMD EPYC).", "r²SCAN+rVV10 energy and dipole of the stack's upper sheet in VASP, on 2×2 k-points (39 atoms): 513 s on 60 vCPUs (AMD EPYC)."]}